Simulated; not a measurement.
{"formula": "La11Ni4Ge6", "space_group": "C2/m", "property": "Bader charges", "method": {"name": "r²SCAN, with Bader's analysis of the density", "program": "our DFT code", "known_error": "In our tests on over 100 crystals, our DFT code's and VASP's mean charges of an element differed by 0.01 e in the median, and by about 0.3 e at most, in perchlorates, where our DFT code's match a calculation with all the electrons."}, "notes": ["Sites are numbered by element in the order of the structure's list, and are given only where an element's atoms differ by 0.05 e or more.", "A Bader charge is not an oxidation state: in a salt it's usually smaller, and in an alloy it also counts how the atoms share the space.", "Our own script averages the atoms' charges, and gives any maximum of the density on a bond between two like atoms of a non-metal or metalloid to those atoms.", "Electrons between the atoms, as in an electride, count as an atom's unless the density has a maximum there."], "values": {"mean_charges_e": {"La": 1.24, "Ni": -0.87, "Ge": -1.69}, "charges_of_unlike_sites_e": {"La1": 0.9, "La2": 1.35, "La3": 1.25, "La4": 1.38, "La5": 1.15, "La6": 1.24, "Ge1": -1.68, "Ge2": -1.47, "Ge3": -1.93}, "mean_basin_volumes_Å3": {"La": 25.7, "Ni": 18.6, "Ge": 32.9}}, "structure": {"cell": {"a": 18.579, "b": 4.392, "c": 14.144, "beta": 105.93}, "sites": [["La", "2a", 0, 0, 0], ["La", "4i", 0.0948, 0, 0.284], ["La", "4i", 0.1448, 0, 0.8518], ["La", "4i", 0.2134, 0, 0.5992], ["La", "4i", 0.3367, 0, 0.9091], ["La", "4i", 0.4539, 0, 0.3774], ["Ni", "4i", 0.0595, 0, 0.475], ["Ni", "4i", 0.2468, 0, 0.05], ["Ge", "4i", 0.261, 0, 0.2339], ["Ge", "4i", 0.3714, 0, 0.5494], ["Ge", "4i", 0.486, 0, 0.1514]], "relaxed_in": "r²SCAN", "starting_structure": "a measured one from the Crystallography Open Database"}, "ground_state": {"method": "r²SCAN", "program": "our DFT code", "energy_above_hull_meV_per_atom": 0, "magnetic_order": "none"}, "run_times": {"this_property": ["Our DFT code, r²SCAN single point with Bader charges (21 atoms, 192 k-points): 75 s on 16 vCPUs (Intel Xeon)."]}}